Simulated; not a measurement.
{"formula": "ZnS", "space_group": "P6_3mc", "property": "relaxed structure and ground state", "method": {"name": "PBE+D3", "program": "dft", "in_general": "The crystal is relaxed with density functional theory in a plane-wave PAW code, using PBE+D3, with spin. That is PBE, a GGA functional, with the D3(BJ) correction for dispersion forces. DFT starts from a learned potential's guess (PET-MAD or PET-OMat) where that lies near the starting structure, and from the starting structure too where the guess goes far. A few collinear magnetic orders are tried wherever a moment survives, and the relaxation keeps the starting symmetry unless such an order lowers it. All this is at 0 K, for perfectly ordered crystals, without zero-point energy, spin–orbit coupling or a Hubbard U."}, "structure": {"cell": {"a": 3.795, "c": 6.233}, "sites": [["Zn", "2b", "1/3", "2/3", 0], ["S", "2b", "1/3", "2/3", 0.3739]], "relaxed_in": "PBE+D3", "starting_structure": "a measured one from the Crystallography Open Database", "before_relaxation": {"space_group": "P6_3mc", "cell": {"a": 3.823, "c": 6.261}, "sites": [["Zn", "2b", "1/3", "2/3", 0], ["S", "2b", "1/3", "2/3", 0.3748]]}}, "values": {"volume_Å3_per_atom": 19.44, "density_g_per_cm3": 4.16, "formation_energy_eV_per_atom": -0.82, "band_gap_eV": 2.24, "least_direct_gap_eV": 2.24, "magnetic_order": "none"}, "measured": ["Measured at an unlisted temperature: a = 3.823 Å and c = 6.261 Å (Kisi and Elcombe, Acta Crystallographica C, 1989; COD 1100044). The relaxed volume is 1.9% smaller. In the measured cell, the relaxed fractional coordinates put every atom within 0.01 Å of its measured place."], "notes_on_the_results": {"notes": ["Relaxed ZnS: space group P6_3mc, 4 atoms in the primitive cell, 19.44 Å³ per atom, 4.16 g/cm³", "Neighbours: Zn has 4 S at 2.33 Å [ZnS₄ tetrahedron]. S has 4 Zn at 2.33 Å. The shortest Zn–Zn distance is 3.80 Å.", "Formation energy: −0.820 eV per atom, from hcp Zn (space group P6_3/mmc) and orthorhombic S₈ (space group Fddd).", "Magnetism: no moments survive from a start with parallel spins.", "Band gap (PBE+D3): 2.24 eV, direct, at Γ."]}, "run_times": {"this_calculation": ["PBE+D3 single point, 2 runs (4 atoms): 3 s (600 k-points) and 4 s (144 k-points, spin-polarised) on 4 vCPUs (Intel Xeon).", "PBE+D3 relaxation (4 atoms, 144 k-points, 4 steps): 6 s on 4 vCPUs (Intel Xeon).", "PBE+D3 single point with band energies, 2 runs (4 atoms, 144 k-points): 3 s (bands at 88 k-points) and 4 s (bands at 3 k-points) on 4 vCPUs (Intel Xeon).", "s-dftd3, D3 dispersion energies at several volumes (4 atoms): 2 s on 4 vCPUs (AMD EPYC).", "Together these used 88 vCPU-seconds."]}}